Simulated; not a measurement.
{"formula": "NaBa2TcH6", "space_group": "Fm-3m", "property": "effective masses", "method": {"name": "r²SCAN without spin–orbit coupling or phonons, as the bare bands' conductivity masses, averaged over each edge's carriers at 300 K", "program": "The DFT code and BoltzTraP2 26.3.1"}, "notes": ["The distance to the next band is the least at one k-point, among the states within 0.1 eV of the edge.", "The remaining notes are on the crystal's structure and ground state.", "The gap in r²SCAN is typically 20 to 30% too narrow, by our tests."], "caution": "Some of these results are doubtful; see the notes after them.", "structure": {"cell": {"a": 8.166}, "sites": [["Na", "4a", 0, 0, 0], ["Ba", "8c", 0.25, 0.25, 0.25], ["Tc", "4b", 0.5, 0.5, 0.5], ["H", "24e", 0.2766, 0, 0]], "relaxed_in": "r²SCAN", "starting_structure": "a calculated one from the Open Quantum Materials Database"}, "values": {"electron_mass_mₑ": 1.3, "electron_density_of_states_mass_mₑ": 3.4, "effective_density_of_conduction_states_at_300_K_per_cm3": 1.6e+20, "conduction_bottom_at": "X", "distance_to_the_next_conduction_band_eV": 0.4, "hole_mass_mₑ": 4.0, "hole_density_of_states_mass_mₑ": 8.0, "effective_density_of_valence_states_at_300_K_per_cm3": 5.6e+20, "valence_top_at": "Γ", "distance_to_the_next_valence_band_eV": 0.0}, "ground_state": {"method": "r²SCAN", "program": "dft", "energy_above_hull_meV_per_atom": 0, "magnetic_order": "none"}, "notes_on_the_results": {"notes": ["Three bands meet at the valence top, to within 5 meV.", "The gap of these bands, 1.27 eV, is well under HSE06's with spin–orbit coupling, 2.13, so their edges may be other states than the real ones, or have other shapes."], "on_the_method": {"known_error": "We have no test on bands as narrow as its holes', whose masses depend strongly on the functional, and whose real carriers often hop as small polarons."}}, "run_times": {"this_property": ["r²SCAN single point with band energies, 3 runs (10 atoms, 4×4×4 k-mesh): from 5 s (bands at 20 k-points) to 8 s (bands at 162 k-points) on 4 vCPUs (Intel Xeon), summing to 19 s.", "r²SCAN single point with band energies, 2 runs (10 atoms, 4×4×4 k-mesh, bands at 320 k-points): 6 to 17 s each on 16 vCPUs (Intel Xeon).", "BoltzTraP2, band interpolation and Boltzmann transport (10 atoms, 5 bands, 264 irreducible k-points): 5 s on 4 vCPUs (AMD EPYC).", "Together these used 7.7 vCPU-minutes."]}}